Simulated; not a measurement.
{"series": "the O vacancy in a stack of amorphous Y₂O₃ on amorphous SiO₂, by its depth at interface 1, amorphous Y₂O₃ under amorphous SiO₂", "what_changes": "its depth, and with it the local bonds and strain, and the potential of any built-in field, which in a glass is an accident of this small cell", "about": "These values are gathered from the members' own records, and the series may have further members that aren't given here. A pair of members is compared in the methods that have both. The methods disagree on it if two put it in opposite orders, each by more than any stated margin, and it's otherwise too close to tell if one is within that margin. Signs are counted likewise. A percentage is null where the mean size is within the margin. Agreement between methods doesn't show that they're right.", "quantities": [{"quantity": "the level +2/+1, in eV over the valence edge of amorphous Y₂O₃", "methods_and_checks": ["Plane-wave PAW DFT, with waves that fade out about a cutoff of 510 eV and end at 561, the one k-point (¼, ¼, ¼) and 0.01 eV of Gaussian smearing. The meta-GGA r²SCAN and the screened hybrid HSE06 each relaxed all the atoms, at a fixed lattice. Each cell is a periodic stack of 200 to 350 atoms or so, and a charge's images are corrected for in a model of layered dielectrics. Each charge has the lowest form that a search found near that site with the charge kept at the defect. Where a level lies outside the stack's gap, one of its charges is only metastable, and may lie several eV over a form that gives its carrier to the bands. A layer's band edges are calculated apart, in the same functional on a k-mesh, and lined up by the potential at its inner atoms. They are the bulk material's, and lack a thin layer's confinement, though a monolayer's are those of the lone sheet. A crystal's have r²SCAN's shift from spin–orbit coupling, which nothing else has, and a glass's lie in the tails of its bands. Against 10 measured levels of dangling bonds at Si and SiC under SiO₂, HSE06 was 0.58 eV off on average (28% of the gap). That failed our check, as it did no better between like cases than predicting no change. On Si its +1/0 levels were on average 0.31 eV too low (28%), and its 0/−1 levels 0.13 eV too high (12%). On SiC those of a C adatom over a second-layer C, which may not be the measured centre, were 2.01 eV too high (62%). Against 46 measured levels of main-group defects in bulk crystals, placed in the middle of such stacks' channels, HSE06 gave a value for 43, and was 0.13 eV off on average (7% of the gap). That missed our marks, but beat predicting no change between like cases. Against 24 measured levels of transition metals placed likewise, HSE06 was 0.18 eV off on average (13% of the gap). That passed our check. Against 9 measured levels in insulators, which are less surely assigned, HSE06 gave a value for 7, and was 0.54 eV off on average (8% of the insulator's calculated gap), mostly too low. That missed our marks, but beat predicting no change between like cases. Against 36 measured valence offsets at insulators, HSE06 was 0.73 eV off on average (36% of their size), mostly too low. That missed our marks, but beat predicting no change between like cases. HSE06's isotropic hyperfine couplings were a median of 22% from 9 measured ones. That missed our marks, but beat predicting no change between like cases. No vacancy was annealed. An ionic glass can close up around an ionised one, so charge +2 may reach lower forms, which would raise its levels. In two bulk cells of amorphous IGZO, anneals gained 0.5 to 0.9 eV, though much of that may have been the glass's own ageing."], "members": [{"member": "5.3 Å into the amorphous Y₂O₃ from interface 1, amorphous Y₂O₃ under amorphous SiO₂ (at O176, which was bonded to three Y)", "HSE06": 3.53, "HISS": 4.08, "TASK": 3.22, "r²SCAN": 2.8}, {"member": "4.3 Å into the amorphous Y₂O₃ from interface 1, amorphous Y₂O₃ under amorphous SiO₂ (at O201, which was bonded to three Y)", "HSE06": 3.73, "HISS": 4.26, "TASK": 3.28, "r²SCAN": 2.98}, {"member": "3.7 Å into the amorphous Y₂O₃ from interface 1, amorphous Y₂O₃ under amorphous SiO₂ (at O145, which was bonded to three Y)", "HSE06": 3.52, "HISS": 4.07, "TASK": 3.63, "r²SCAN": 2.91}, {"member": "2.7 Å into the amorphous Y₂O₃ from interface 1, amorphous Y₂O₃ under amorphous SiO₂ (at O95, which was bonded to four Y)", "note": "In HSE06 these two charges are never the lowest together. In HSE06's charge +2 every held start rebonded, so that the defect left the site at which it was made, or spread into the glass. A level to a charge that stayed includes that rearrangement, which needn't be undone when the carrier returns. In r²SCAN charge +1 lies 0.22 eV lower, by its relaxation alone, once the defect has moved to a site nearby, which isn't counted here. In charge +2 the atoms ended in different forms in HSE06 and r²SCAN, so part of their difference is one of structure. A cell of twice the area moves HSE06's energy of charge −2 by +0.20 eV, so the values aren't converged to better than that.", "HSE06": 4.15, "HISS": 4.68, "TASK": 4.18, "r²SCAN": 3.54}, {"member": "1.7 Å into the amorphous Y₂O₃ from interface 1, amorphous Y₂O₃ under amorphous SiO₂ (at O144, which was bonded to four Y)", "note": "In HSE06 these two charges are never the lowest together. In charge +2 the atoms ended in different forms in HSE06 and r²SCAN, so part of their difference is one of structure. In HSE06's charge +2 the atoms that have moved or rebonded reach nearly or right across the cell, so that form may need its own periodic images. A cell of twice the area gave no check of it.", "HSE06": 4.49, "HISS": 5.05, "TASK": 3.66, "r²SCAN": 3.56}, {"member": "1.3 Å into the amorphous Y₂O₃ from interface 1, amorphous Y₂O₃ under amorphous SiO₂ (at O178, which was bonded to four Y)", "note": "A cell of twice the area moves HSE06's energy of charge +2 by -0.20 eV, so the values aren't converged to better than that. In a cell of twice the area, charge +2 relaxed to other bonds, which is part of its change there.", "HSE06": 3.73, "HISS": 4.26, "TASK": 3.26, "r²SCAN": 3.0}, {"member": "0.7 Å into the amorphous Y₂O₃ from interface 1, amorphous Y₂O₃ under amorphous SiO₂ (at O57, which was bonded to three Y and one Si)", "note": "In r²SCAN charge +2 lies 1.92 eV lower, by its relaxation alone, once the defect has moved to a site nearby, which isn't counted here. In r²SCAN charge +1 lies 0.43 eV lower, by its relaxation alone, once the defect has moved to a site nearby, which isn't counted here.", "HSE06": 1.98, "HISS": 2.35, "TASK": 2.14, "r²SCAN": 1.26}, {"member": "0.2 Å into the amorphous SiO₂ from interface 1, amorphous Y₂O₃ under amorphous SiO₂ (at O140, which was bonded to two Si and one Y)", "note": "In HSE06 these two charges are never the lowest together. A cell of twice the area moves HSE06's energy of charge +2 by -0.23 eV, so the values aren't converged to better than that.", "HSE06": 2.12, "HISS": 2.57, "TASK": 1.52, "r²SCAN": 1.24}, {"member": "1.3 Å into the amorphous SiO₂ from interface 1, amorphous Y₂O₃ under amorphous SiO₂ (at O170, which was bonded to two Si and one Y)", "note": "In HSE06 these two charges are never the lowest together. In HSE06 these atoms have left their sites in the clean stack, by up to 1.5 Å: in charge +2 and +1, O164. The energies and levels of such a charge include that rearrangement. A cell of twice the area moves HSE06's energy of charge +2 by -0.49 eV and +1 by -0.32 eV, so the values aren't converged to better than that.", "HSE06": 2.82, "HISS": 3.26, "TASK": 2.19, "r²SCAN": 1.93}, {"member": "3.0 Å into the amorphous SiO₂ from interface 1, amorphous Y₂O₃ under amorphous SiO₂ (at O80, which was bonded to two Si)", "note": "In HSE06 these two charges are never the lowest together. In r²SCAN charge +2 lies 0.86 eV lower, by its relaxation alone, once the defect has moved to a site nearby, which isn't counted here. In HSE06 these atoms have left their sites in the clean stack, by up to 1.9 Å: in charge +2, Si131, O189 and O196. The energies and levels of such a charge include that rearrangement. In a cell of twice the area, charge +2 relaxed to other bonds, which is part of its change there.", "HSE06": 3.2, "HISS": 3.73, "TASK": 3.08, "r²SCAN": 2.47}, {"member": "4.3 Å into the amorphous SiO₂ from interface 1, amorphous Y₂O₃ under amorphous SiO₂ (at O47, which was bonded to two Si)", "note": "In HSE06 these two charges are never the lowest together. A cell of twice the area moves HSE06's energy of charge +2 by -0.23 eV, so the values aren't converged to better than that.", "HSE06": 2.7, "HISS": 3.21, "TASK": 2.11, "r²SCAN": 1.9}, {"member": "5.6 Å into the amorphous SiO₂ from interface 1, amorphous Y₂O₃ under amorphous SiO₂ (at O62, which was bonded to two Si)", "note": "In HSE06 these two charges are never the lowest together. In HSE06 these atoms have left their sites in the clean stack, by up to 1.7 Å: in charge +2 and +1, O97. The energies and levels of such a charge include that rearrangement. In HSE06 the far atoms' potential fits the model of charge +2 poorly, so its correction is less sure.", "HSE06": 2.7, "HISS": 3.1, "TASK": 2.73, "r²SCAN": 1.91}], "agreement": {"margin": 0.05, "HISS against HSE06": {"on_each_member's_sign": {"agree": 12, "disagree": 0}, "on_each_pair's_order": {"agree": 62, "disagree": 0, "too_close_to_tell": 4}, "mean_difference": 0.496, "mean_absolute_difference_as_percent_of_the_mean_size": 15.4, "mean_absolute_difference_in_changes_between_members_as_percent_of_their_mean_size": 7.7}, "TASK against HSE06": {"on_each_member's_sign": {"agree": 12, "disagree": 0}, "on_each_pair's_order": {"agree": 54, "disagree": 5, "too_close_to_tell": 7}, "mean_difference": -0.306, "mean_absolute_difference_as_percent_of_the_mean_size": 11.2, "mean_absolute_difference_in_changes_between_members_as_percent_of_their_mean_size": 43.3}, "r²SCAN against HSE06": {"on_each_member's_sign": {"agree": 12, "disagree": 0}, "on_each_pair's_order": {"agree": 59, "disagree": 0, "too_close_to_tell": 7}, "mean_difference": -0.764, "mean_absolute_difference_as_percent_of_the_mean_size": 23.7, "mean_absolute_difference_in_changes_between_members_as_percent_of_their_mean_size": 12.7}}}, {"quantity": "the level +1/0, in eV over the valence edge of amorphous Y₂O₃", "methods_and_checks": ["Plane-wave PAW DFT, with waves that fade out about a cutoff of 510 eV and end at 561, the one k-point (¼, ¼, ¼) and 0.01 eV of Gaussian smearing. The meta-GGA r²SCAN and the screened hybrid HSE06 each relaxed all the atoms, at a fixed lattice. Each cell is a periodic stack of 200 to 350 atoms or so, and a charge's images are corrected for in a model of layered dielectrics. Each charge has the lowest form that a search found near that site with the charge kept at the defect. Where a level lies outside the stack's gap, one of its charges is only metastable, and may lie several eV over a form that gives its carrier to the bands. A layer's band edges are calculated apart, in the same functional on a k-mesh, and lined up by the potential at its inner atoms. They are the bulk material's, and lack a thin layer's confinement, though a monolayer's are those of the lone sheet. A crystal's have r²SCAN's shift from spin–orbit coupling, which nothing else has, and a glass's lie in the tails of its bands. Against 10 measured levels of dangling bonds at Si and SiC under SiO₂, HSE06 was 0.58 eV off on average (28% of the gap). That failed our check, as it did no better between like cases than predicting no change. On Si its +1/0 levels were on average 0.31 eV too low (28%), and its 0/−1 levels 0.13 eV too high (12%). On SiC those of a C adatom over a second-layer C, which may not be the measured centre, were 2.01 eV too high (62%). Against 46 measured levels of main-group defects in bulk crystals, placed in the middle of such stacks' channels, HSE06 gave a value for 43, and was 0.13 eV off on average (7% of the gap). That missed our marks, but beat predicting no change between like cases. Against 24 measured levels of transition metals placed likewise, HSE06 was 0.18 eV off on average (13% of the gap). That passed our check. Against 9 measured levels in insulators, which are less surely assigned, HSE06 gave a value for 7, and was 0.54 eV off on average (8% of the insulator's calculated gap), mostly too low. That missed our marks, but beat predicting no change between like cases. Against 36 measured valence offsets at insulators, HSE06 was 0.73 eV off on average (36% of their size), mostly too low. That missed our marks, but beat predicting no change between like cases. HSE06's isotropic hyperfine couplings were a median of 22% from 9 measured ones. That missed our marks, but beat predicting no change between like cases. No vacancy was annealed. An ionic glass can close up around an ionised one, so charge +2 may reach lower forms, which would raise its levels. In two bulk cells of amorphous IGZO, anneals gained 0.5 to 0.9 eV, though much of that may have been the glass's own ageing."], "members": [{"member": "5.3 Å into the amorphous Y₂O₃ from interface 1, amorphous Y₂O₃ under amorphous SiO₂ (at O176, which was bonded to three Y)", "HSE06": 4.07, "HISS": 4.67, "TASK": 3.94, "r²SCAN": 3.41}, {"member": "4.3 Å into the amorphous Y₂O₃ from interface 1, amorphous Y₂O₃ under amorphous SiO₂ (at O201, which was bonded to three Y)", "HSE06": 4.27, "HISS": 4.9, "TASK": 4.08, "r²SCAN": 3.64}, {"member": "3.7 Å into the amorphous Y₂O₃ from interface 1, amorphous Y₂O₃ under amorphous SiO₂ (at O145, which was bonded to three Y)", "HSE06": 3.92, "HISS": 4.51, "TASK": 3.86, "r²SCAN": 3.29}, {"member": "2.7 Å into the amorphous Y₂O₃ from interface 1, amorphous Y₂O₃ under amorphous SiO₂ (at O95, which was bonded to four Y)", "note": "In HSE06 these two charges are never the lowest together. In HSE06's charge +2 every held start rebonded, so that the defect left the site at which it was made, or spread into the glass. A level to a charge that stayed includes that rearrangement, which needn't be undone when the carrier returns. In r²SCAN charge +1 lies 0.22 eV lower, by its relaxation alone, once the defect has moved to a site nearby, which isn't counted here. In charge +2 the atoms ended in different forms in HSE06 and r²SCAN, so part of their difference is one of structure. A cell of twice the area moves HSE06's energy of charge −2 by +0.20 eV, so the values aren't converged to better than that.", "HSE06": 3.55, "HISS": 4.11, "TASK": 3.28, "r²SCAN": 2.89}, {"member": "1.7 Å into the amorphous Y₂O₃ from interface 1, amorphous Y₂O₃ under amorphous SiO₂ (at O144, which was bonded to four Y)", "note": "In HSE06 these two charges are never the lowest together. In charge +2 the atoms ended in different forms in HSE06 and r²SCAN, so part of their difference is one of structure. In HSE06's charge +2 the atoms that have moved or rebonded reach nearly or right across the cell, so that form may need its own periodic images. A cell of twice the area gave no check of it.", "HSE06": 3.88, "HISS": 4.47, "TASK": 3.77, "r²SCAN": 3.28}, {"member": "1.3 Å into the amorphous Y₂O₃ from interface 1, amorphous Y₂O₃ under amorphous SiO₂ (at O178, which was bonded to four Y)", "note": "A cell of twice the area moves HSE06's energy of charge +2 by -0.20 eV, so the values aren't converged to better than that. In a cell of twice the area, charge +2 relaxed to other bonds, which is part of its change there.", "HSE06": 4.2, "HISS": 4.8, "TASK": 3.83, "r²SCAN": 3.5}, {"member": "0.7 Å into the amorphous Y₂O₃ from interface 1, amorphous Y₂O₃ under amorphous SiO₂ (at O57, which was bonded to three Y and one Si)", "note": "In r²SCAN charge +2 lies 1.92 eV lower, by its relaxation alone, once the defect has moved to a site nearby, which isn't counted here. In r²SCAN charge +1 lies 0.43 eV lower, by its relaxation alone, once the defect has moved to a site nearby, which isn't counted here.", "HSE06": 2.36, "HISS": 2.9, "TASK": 1.87, "r²SCAN": 1.75}, {"member": "0.2 Å into the amorphous SiO₂ from interface 1, amorphous Y₂O₃ under amorphous SiO₂ (at O140, which was bonded to two Si and one Y)", "note": "In HSE06 these two charges are never the lowest together. A cell of twice the area moves HSE06's energy of charge +2 by -0.23 eV, so the values aren't converged to better than that.", "HSE06": 0.6, "HISS": 1.01, "TASK": 0.04, "r²SCAN": 0.01}, {"member": "1.3 Å into the amorphous SiO₂ from interface 1, amorphous Y₂O₃ under amorphous SiO₂ (at O170, which was bonded to two Si and one Y)", "note": "In HSE06 these two charges are never the lowest together. In HSE06 these atoms have left their sites in the clean stack, by up to 1.5 Å: in charge +2 and +1, O164. The energies and levels of such a charge include that rearrangement. A cell of twice the area moves HSE06's energy of charge +2 by -0.49 eV and +1 by -0.32 eV, so the values aren't converged to better than that.", "HSE06": 1.79, "HISS": 2.39, "TASK": 0.69, "r²SCAN": 1.06}, {"member": "3.0 Å into the amorphous SiO₂ from interface 1, amorphous Y₂O₃ under amorphous SiO₂ (at O80, which was bonded to two Si)", "note": "In HSE06 these two charges are never the lowest together. In r²SCAN charge +2 lies 0.86 eV lower, by its relaxation alone, once the defect has moved to a site nearby, which isn't counted here. In HSE06 these atoms have left their sites in the clean stack, by up to 1.9 Å: in charge +2, Si131, O189 and O196. The energies and levels of such a charge include that rearrangement. In a cell of twice the area, charge +2 relaxed to other bonds, which is part of its change there.", "HSE06": 0.56, "HISS": 1.0, "TASK": -0.01, "r²SCAN": -0.04}, {"member": "4.3 Å into the amorphous SiO₂ from interface 1, amorphous Y₂O₃ under amorphous SiO₂ (at O47, which was bonded to two Si)", "note": "In HSE06 these two charges are never the lowest together. A cell of twice the area moves HSE06's energy of charge +2 by -0.23 eV, so the values aren't converged to better than that.", "HSE06": 0.5, "HISS": 0.96, "TASK": 0.42, "r²SCAN": -0.06}, {"member": "5.6 Å into the amorphous SiO₂ from interface 1, amorphous Y₂O₃ under amorphous SiO₂ (at O62, which was bonded to two Si)", "note": "In HSE06 these two charges are never the lowest together. In HSE06 these atoms have left their sites in the clean stack, by up to 1.7 Å: in charge +2 and +1, O97. The energies and levels of such a charge include that rearrangement. In HSE06 the far atoms' potential fits the model of charge +2 poorly, so its correction is less sure.", "HSE06": 0.65, "HISS": 1.1, "TASK": -0.02, "r²SCAN": 0.0}], "agreement": {"margin": 0.05, "HISS against HSE06": {"on_each_member's_sign": {"agree": 12, "disagree": 0}, "on_each_pair's_order": {"agree": 61, "disagree": 0, "too_close_to_tell": 5}, "mean_difference": 0.539, "mean_absolute_difference_as_percent_of_the_mean_size": 21.3, "mean_absolute_difference_in_changes_between_members_as_percent_of_their_mean_size": 4.7}, "TASK against HSE06": {"on_each_member's_sign": {"agree": 9, "disagree": 0, "too_close_to_tell": 3}, "on_each_pair's_order": {"agree": 57, "disagree": 4, "too_close_to_tell": 5}, "mean_difference": -0.383, "mean_absolute_difference_as_percent_of_the_mean_size": 15.2, "mean_absolute_difference_in_changes_between_members_as_percent_of_their_mean_size": 18.9}, "r²SCAN against HSE06": {"on_each_member's_sign": {"agree": 8, "disagree": 1, "too_close_to_tell": 3}, "on_each_pair's_order": {"agree": 61, "disagree": 0, "too_close_to_tell": 5}, "mean_difference": -0.635, "mean_absolute_difference_as_percent_of_the_mean_size": 25.1, "mean_absolute_difference_in_changes_between_members_as_percent_of_their_mean_size": 3.0}}}, {"quantity": "the formation energy of charge +2, in eV, with atoms exchanged with their elements and the Fermi level at the valence edge of amorphous Y₂O₃"}, {"quantity": "the formation energy of charge +1, in eV, with atoms exchanged with their elements and the Fermi level at the valence edge of amorphous Y₂O₃"}, {"quantity": "the formation energy of charge 0, in eV, with atoms exchanged with their elements"}, {"quantity": "the level +2/0, in eV over the valence edge of amorphous Y₂O₃", "methods_and_checks": ["Plane-wave PAW DFT, with waves that fade out about a cutoff of 510 eV and end at 561, the one k-point (¼, ¼, ¼) and 0.01 eV of Gaussian smearing. The meta-GGA r²SCAN and the screened hybrid HSE06 each relaxed all the atoms, at a fixed lattice. Each cell is a periodic stack of 200 to 350 atoms or so, and a charge's images are corrected for in a model of layered dielectrics. Each charge has the lowest form that a search found near that site with the charge kept at the defect. Where a level lies outside the stack's gap, one of its charges is only metastable, and may lie several eV over a form that gives its carrier to the bands. A layer's band edges are calculated apart, in the same functional on a k-mesh, and lined up by the potential at its inner atoms. They are the bulk material's, and lack a thin layer's confinement, though a monolayer's are those of the lone sheet. A crystal's have r²SCAN's shift from spin–orbit coupling, which nothing else has, and a glass's lie in the tails of its bands. Against 10 measured levels of dangling bonds at Si and SiC under SiO₂, HSE06 was 0.58 eV off on average (28% of the gap). That failed our check, as it did no better between like cases than predicting no change. On Si its +1/0 levels were on average 0.31 eV too low (28%), and its 0/−1 levels 0.13 eV too high (12%). On SiC those of a C adatom over a second-layer C, which may not be the measured centre, were 2.01 eV too high (62%). Against 46 measured levels of main-group defects in bulk crystals, placed in the middle of such stacks' channels, HSE06 gave a value for 43, and was 0.13 eV off on average (7% of the gap). That missed our marks, but beat predicting no change between like cases. Against 24 measured levels of transition metals placed likewise, HSE06 was 0.18 eV off on average (13% of the gap). That passed our check. Against 9 measured levels in insulators, which are less surely assigned, HSE06 gave a value for 7, and was 0.54 eV off on average (8% of the insulator's calculated gap), mostly too low. That missed our marks, but beat predicting no change between like cases. Against 36 measured valence offsets at insulators, HSE06 was 0.73 eV off on average (36% of their size), mostly too low. That missed our marks, but beat predicting no change between like cases. HSE06's isotropic hyperfine couplings were a median of 22% from 9 measured ones. That missed our marks, but beat predicting no change between like cases. No vacancy was annealed. An ionic glass can close up around an ionised one, so charge +2 may reach lower forms, which would raise its levels. In two bulk cells of amorphous IGZO, anneals gained 0.5 to 0.9 eV, though much of that may have been the glass's own ageing."], "members": [{"member": "2.7 Å into the amorphous Y₂O₃ from interface 1, amorphous Y₂O₃ under amorphous SiO₂ (at O95, which was bonded to four Y)", "note": "In HSE06's charge +2 every held start rebonded, so that the defect left the site at which it was made, or spread into the glass. A level to a charge that stayed includes that rearrangement, which needn't be undone when the carrier returns. In r²SCAN charge +1 lies 0.22 eV lower, by its relaxation alone, once the defect has moved to a site nearby, which isn't counted here. In charge +2 the atoms ended in different forms in HSE06 and r²SCAN, so part of their difference is one of structure. A cell of twice the area moves HSE06's energy of charge −2 by +0.20 eV, so the values aren't converged to better than that.", "HSE06": 3.85, "HISS": 4.4, "TASK": 3.73, "r²SCAN": 3.21}, {"member": "1.7 Å into the amorphous Y₂O₃ from interface 1, amorphous Y₂O₃ under amorphous SiO₂ (at O144, which was bonded to four Y)", "note": "In charge +2 the atoms ended in different forms in HSE06 and r²SCAN, so part of their difference is one of structure. In HSE06's charge +2 the atoms that have moved or rebonded reach nearly or right across the cell, so that form may need its own periodic images. A cell of twice the area gave no check of it.", "HSE06": 4.18, "HISS": 4.76, "TASK": 3.72, "r²SCAN": 3.42}, {"member": "0.2 Å into the amorphous SiO₂ from interface 1, amorphous Y₂O₃ under amorphous SiO₂ (at O140, which was bonded to two Si and one Y)", "note": "A cell of twice the area moves HSE06's energy of charge +2 by -0.23 eV, so the values aren't converged to better than that.", "HSE06": 1.36, "HISS": 1.79, "TASK": 0.78, "r²SCAN": 0.62}, {"member": "1.3 Å into the amorphous SiO₂ from interface 1, amorphous Y₂O₃ under amorphous SiO₂ (at O170, which was bonded to two Si and one Y)", "note": "In HSE06 these atoms have left their sites in the clean stack, by up to 1.5 Å: in charge +2 and +1, O164. The energies and levels of such a charge include that rearrangement. A cell of twice the area moves HSE06's energy of charge +2 by -0.49 eV and +1 by -0.32 eV, so the values aren't converged to better than that.", "HSE06": 2.31, "HISS": 2.83, "TASK": 1.44, "r²SCAN": 1.49}, {"member": "3.0 Å into the amorphous SiO₂ from interface 1, amorphous Y₂O₃ under amorphous SiO₂ (at O80, which was bonded to two Si)", "note": "In r²SCAN charge +2 lies 0.86 eV lower, by its relaxation alone, once the defect has moved to a site nearby, which isn't counted here. In HSE06 these atoms have left their sites in the clean stack, by up to 1.9 Å: in charge +2, Si131, O189 and O196. The energies and levels of such a charge include that rearrangement. In a cell of twice the area, charge +2 relaxed to other bonds, which is part of its change there.", "HSE06": 1.88, "HISS": 2.36, "TASK": 1.54, "r²SCAN": 1.21}, {"member": "4.3 Å into the amorphous SiO₂ from interface 1, amorphous Y₂O₃ under amorphous SiO₂ (at O47, which was bonded to two Si)", "note": "A cell of twice the area moves HSE06's energy of charge +2 by -0.23 eV, so the values aren't converged to better than that.", "HSE06": 1.6, "HISS": 2.08, "TASK": 1.27}, {"member": "5.6 Å into the amorphous SiO₂ from interface 1, amorphous Y₂O₃ under amorphous SiO₂ (at O62, which was bonded to two Si)", "note": "In HSE06 these atoms have left their sites in the clean stack, by up to 1.7 Å: in charge +2 and +1, O97. The energies and levels of such a charge include that rearrangement. In HSE06 the far atoms' potential fits the model of charge +2 poorly, so its correction is less sure.", "HSE06": 1.67, "HISS": 2.1, "TASK": 1.36, "r²SCAN": 0.96}]}]}